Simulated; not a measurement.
{"formula": "Y2S3", "space_group": "R-3c", "property": "electric field gradients and quadrupole couplings", "method": {"name": "r²SCAN+rVV10", "program": "dft", "known_error": "In our tests on 74 crystals, 83 quadrupole couplings of various elements lay typically 10% from the measured ones, and within 25% four times in five, though small ones can be far off."}, "notes": ["The gradients are for atoms at rest. Vzz is the tensor's principal value of largest size. A coupling is the size of eQVzz/h, for the isotope's tabulated quadrupole moment Q (Stone, IAEA, INDC(NDS)-0833, 2021).", "The remaining notes are on the crystal's structure and ground state.", "The gap in r²SCAN+rVV10 is typically 20 to 30% too narrow, by our tests."], "caution": "The crystal's structure or ground state is in some doubt; see the notes after the results.", "values": {"sites": {"Y": {"Vzz_1e21_V_per_m2": 1.03, "asymmetry": 0.0}, "S": {"Vzz_1e21_V_per_m2": -1.99, "asymmetry": 0.13, "Vzz_axis": "at 66° to its shortest bond (to Y)", "isotope": "33S", "quadrupole_coupling_size_MHz": 3.35, "highest_NQR_line_MHz": 1.68}}}, "structure": {"cell": {"a": 6.875, "c": 18.439}, "sites": [["Y", "12c", 0, 0, 0.1493], ["S", "18e", 0.3013, 0, 0.25]], "relaxed_in": "r²SCAN+rVV10", "starting_structure": "a calculated one from the Alexandria database"}, "ground_state": {"method": "r²SCAN+rVV10", "program": "dft", "energy_above_hull_meV_per_atom": 31, "magnetic_order": "none"}, "notes_on_the_results": {"notes": ["Among the atoms of S, Vzz lies along 3 different directions.", "By Löwdin's projections, S's p orbital along the axis of Vzz holds 1.67 electrons, and the two across it 1.60 each on average. These counts move charge from anions to cations, so they compare only between sites with like neighbours, and to about 0.03 electron. In our tests an imbalance of under 0.2 electron followed the gradient poorly.", "The remaining notes are on the crystal's structure and ground state.", "The crystal lies 31 meV per atom above another structure of this formula, one from the Materials Project in space group Pnma.", "Another structure of this formula, a measured one (COD 4030479) in space group P2_1/m, lies 21 meV per atom below the crystal."]}, "run_times": {"this_property": ["r²SCAN+rVV10 single point with electric field gradients (10 atoms, 196 k-points): 8 s on 4 vCPUs (AMD EPYC).", "r²SCAN+rVV10 single point (10 atoms, 196 k-points): 9 s on 4 vCPUs (AMD EPYC).", "Together these used 68 vCPU-seconds."]}}